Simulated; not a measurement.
{"formula": "Nb5Pt4Au", "space_group": "P4/mmm", "property": "optical response and colour of a metal", "method": {"name": "r²SCAN", "program": "dft", "known_error": "In our tests on 21 metals, its reflectance near 633 nm missed the measured one by 4 percentage points in the median, but by 19 to 28 in copper, TiN and AuAl₂, and in an earlier test by 38 in VN."}, "notes": ["The spectrum is that of independent particles, without local fields or spin–orbit coupling. The free electrons' damping isn't calculated, but taken as 0.1 eV. The transitions between bands are smeared by 0.1 eV, and their lifetimes, which would smooth peaks and dips, are left out.", "A reflectance is a flat surface's at normal incidence, and the colour is that of its mirror reflection in daylight. They and ε are means over polarisations. The film is free-standing and has that mean ε, and the sunlight is AM1.5G. The sphere is far smaller than the wavelength, and a value for a range is a mean over photon energy.", "The lowest plasmon is taken as the first energy at which ε₁ rises through zero with an ε₂ under 2, or under 5 if that zero is sharp. The strongest peak of energy loss can lie far higher. Over 8 eV ε₁ often grazes zero, so the plasmon can be many eV wide, and another zero could have counted. Its energy hasn't been tested against measurement."], "values": {"unscreened_plasma_energy_of_free_electrons_eV": 5.96, "least_unscreened_plasma_energy_over_polarisations_eV": 4.62, "polarisation_of_plasmon_and_onset": "across c", "lowest_plasmon_eV": 13.37, "interband_onset_eV": null, "reflectance_percent": {"450 nm": 55, "550 nm": 61, "633 nm": 64, "650 nm": 64}, "permittivity_at_633_nm": {"ε1": -9.3, "ε2": 29}, "interband_ε2": {"0.5 eV": 57, "0.75 eV": 37, "1 eV": 39, "1.25 eV": 38, "1.5 eV": 38, "2 eV": 28, "3 eV": 16, "5 eV": 13}, "plasmonic_quality_−ε1/ε2_at_633_nm": 0.31, "colour_CIELAB": {"L*": 83, "a*": 0, "b*": 6, "C*": 6}, "sunlight_absorbed_by_an_opaque_piece_percent": 35, "daylight_through_a_10_nm_film_percent": 18, "width_of_hyperbolic_range_eV": 0.0, "absorption_of_a_small_sphere_in_water_um2_per_um3": {"400 to 700 nm": 13, "700 to 1350 nm": 4.0}, "mean_interband_ε2_from_800_to_2500_nm": 39}, "structure": {"cell": {"a": 2.813, "c": 20.711}, "sites": [["Nb", "1a", 0, 0, 0], ["Nb", "2g", 0, 0, 0.1979], ["Nb", "2g", 0, 0, 0.3951], ["Pt", "2h", 0.5, 0.5, 0.0991], ["Pt", "2h", 0.5, 0.5, 0.297], ["Au", "1d", 0.5, 0.5, 0.5]], "relaxed_in": "r²SCAN", "starting_structure": "a calculated one from the Alexandria database"}, "ground_state": {"method": "r²SCAN", "program": "dft", "energy_above_hull_meV_per_atom": 11, "magnetic_order": "none"}, "notes_on_the_results": {"notes": ["The free electrons' plasma energy is 5.96 eV (6.5 across c and 4.6 along c). The plasmon is given for light polarised across c, where the crystal conducts best. With the transitions between bands, the lowest plasmon lies at 13.37 eV, where that polarisation's ε₁ rises through zero and ε₂, with the free electrons' part, is 1.6.", "For light polarised across c, the ε₂ of the transitions between bands is already over 1 at 0.3 eV, the lowest energy that is looked at, so no onset is given. A clear window, in which it stays under 1 just above the plasmon, is looked for only where the plasmon lies under 5 eV.", "At 633 nm, by axis, ε is −13 + 35i across c and −1.8 + 18i along c. Depending on the polarisation, it reflects 69% across c and 54% along c, a contrast of 16 points by the unrounded values.", "The absorption of a small sphere of it in water has no strong, clear peak between 0.5 and 5 eV, but rises to 40 μm² per μm³ by 5 eV. The sphere's plasmon needs ε₁ near −3.5 and a small ε₂.", "From 2.30 eV to 5.26 eV, ε₁ is negative for one polarisation and positive for another, and that is the widest of several such stretches. But to count as hyperbolic it has to be larger in size than ε₂ in both, and no such range is 0.05 eV wide. Within that stretch it comes nearest at 4.48 eV, where ε is −4.9 + 12i across c and 4.7 + 11i along c."]}, "run_times": {"this_property": ["r²SCAN single point with independent-particle optics (10 atoms, 484 k-points, 242-point k-mesh for the optics, 176 bands, k·p interpolation between the k-points): 3.0 min on 4 vCPUs (AMD EPYC)."]}}